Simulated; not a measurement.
{"guest": "I", "face": "NiSi₂(111)", "about": "I in place of Si, from the face inwards. That bears on whether it gathers at the face of a growing film of NiSi2, or is buried in it. The face was cut from the crystal with a = 5.44 Å, with Si outermost.", "method": "Plane-wave PAW DFT in VASP 6.6.1, with its usual datasets at 450 eV. rev-vdW-DF2 made the structures, from the proposals of the learned potential PET-MAD. RPBE, BEEF-vdW and r²SCAN+rVV10 are single points on those, with all lengths scaled to each one's own lattice. The face is an ideal one, in a small cell with no other defect, and energies are electronic unless they say otherwise. The slab is Ni16Si32, 10.9 Å thick with its lowest 16 atoms held, in a cell of 0.51 nm² by 24.5 Å. Its k-mesh is 3×3 for structures and 5×5 for energies, which are extrapolated from a Gaussian smearing of 0.2 eV, and have a dipole correction. The slab's runs have no spin, and each state was tested for a magnet from one start in rev-vdW-DF2. Against rev-vdW-DF2's, lengths are +0.8% in RPBE, +0.3% in BEEF-vdW, -1.0% in r²SCAN+rVV10. The guest is counted from HI less ½ H2, in the gas, and the atom that it replaces from solid Si, which needn't be in equilibrium with this compound.", "search": "One Si atom was replaced in each of 4 of its planes. At each site, PET-MAD relaxed 32 starts up to 1.5 Å off the site, and DFT the lowest one or two that stayed within 2.4 Å of it and left the other atoms on theirs. Any structure in which whole planes of the film had slid was set aside, even if lower, since these values are for the unfaulted film. The guest may be lower between the atoms, on top of the face, or where a neighbour has filled the site, none of which is sought here, and nor is any barrier.", "known_errors": ["Our check against measurements, mostly quoted ones, had only lone atoms in pure metals, with no halogen and only two on a lattice site. It added the interstitials' zero-point energies. For the deepest H's energy against the enthalpy of solution in the bulk, in 14 cases (H), rev-vdW-DF2 was off by a mean 0.11 eV (24% of their mean size), and by 21% in the changes between them, which met our mark. The first figure is 42% in RPBE, 52% in BEEF-vdW and 23% in r²SCAN+rVV10. For the face's state against the deepest, beside the enthalpy of segregation, in 15 cases (C, S, Si and H), rev-vdW-DF2 was off by a mean 0.29 eV (23% of their mean size), and by 56% in the changes between them, which missed our mark. The first figure is 25% in RPBE, 25% in BEEF-vdW and 30% in r²SCAN+rVV10. Those on a lattice site were off by 0.70 eV (50%) and 0.75 eV (79%), against measurements that we had marked beforehand as weak.", "In random samples, the differences between a case's states and tops moved by a mean 0.01 eV (1% of their mean size) and at most 0.10 eV, in 174 cases, with two more k-points each way in rev-vdW-DF2. Lone atoms' formation energies then moved by a mean 0.01 eV (1% of their mean size) and at most 0.14 eV, in 171 cases. The Bader charges' grid wasn't tested.", "Our DFT code, a second code with its own datasets, differed on the energies between states and tops by a mean 0.02 eV (1% of their mean size) and at most 0.14 eV, in 122 cases, and in r²SCAN+rVV10 by a mean 0.02 eV (1% of their mean size) and at most 0.15 eV, in 122 cases. It didn't repeat the formation energies.", "On lattice sites, a larger slab moved those differences in rev-vdW-DF2 by a mean 0.11 eV (13% of their mean size) and at most 0.53 eV, in 18 cases, and the formation energies by a mean 0.09 eV (5% of their mean size) and at most 0.59 eV, in 20 cases.", "Between the atoms, a larger slab moved those differences in rev-vdW-DF2 by a mean 0.08 eV (4% of their mean size) and at most 0.37 eV, in 9 cases, and the formation energies by a mean 0.05 eV (4% of their mean size) and at most 0.20 eV, in 9 cases.", "With three times the starts, on the same potential, 1 of 119 states and 1 of 15 tops were new or over 0.05 eV lower."], "sites": [{"site_under_the_outermost_atoms_Å": 0.0, "the_guest_lies": "beside or over the vacancy, rather than in it", "formation_energy_eV": {"rev-vdW-DF2": -0.58, "RPBE": -0.01, "BEEF-vdW": -0.47, "r²SCAN+rVV10": -0.41, "range": "0.57 eV, 155% of their mean size", "signs": "too near zero to tell"}, "energy_over_that_at_4.6_Å_eV": {"rev-vdW-DF2": -4.32, "RPBE": -4.37, "BEEF-vdW": -4.51, "r²SCAN+rVV10": -5.16, "range": "0.84 eV, 18% of their mean size", "signs": "agree"}, "in_rev-vdW-DF2": {"move_off_the_site_Å": 1.11, "height_over_the_clean_face's_outermost_atoms_Å": 1.11, "nearest_neighbours_Å": {"Ni": [2.84, 2.85, 2.85], "Si": [3.42, 3.42, 3.43]}, "bader_charge_e": -0.22, "largest_move_of_a_film_atom_Å": 0.1, "it_and_its_neighbours_Å": "I 0.00 0.00 1.11; Ni 1.89 1.09 -0.72; Ni -1.90 1.09 -0.71; Ni 0.00 -2.19 -0.72; Si 0.00 2.25 -1.47; Si 1.95 -1.13 -1.47; Si -1.95 -1.13 -1.47"}}, {"site_under_the_outermost_atoms_Å": 1.4, "the_guest_lies": "in the site", "formation_energy_eV": {"rev-vdW-DF2": 3.69, "RPBE": 4.42, "BEEF-vdW": 4.05, "r²SCAN+rVV10": 4.62, "range": "0.93 eV, 22% of their mean size", "signs": "agree"}, "energy_over_that_at_4.6_Å_eV": {"rev-vdW-DF2": -0.06, "RPBE": 0.06, "BEEF-vdW": 0.01, "r²SCAN+rVV10": -0.13, "range": "0.19 eV, of values near zero", "signs": "differ"}, "in_rev-vdW-DF2": {"move_off_the_site_Å": 0.23, "height_over_the_clean_face's_outermost_atoms_Å": -1.21, "nearest_neighbours_Å": {"Ni": [2.44, 2.44, 2.44, 2.65], "Si": [2.89, 2.89, 2.89, 2.96, 2.96, 2.96]}, "bader_charge_e": -0.04, "largest_move_of_a_film_atom_Å": 0.41, "it_and_its_neighbours_Å": "I 0.00 0.00 -1.21; Ni -2.04 -1.18 -0.60; Ni 0.00 2.36 -0.60; Ni 2.04 -1.18 -0.60; Ni 0.00 0.00 -3.86; Si 2.11 1.22 0.34; Si -2.11 1.22 0.34; Si 0.00 -2.44 0.34; Si 0.00 2.33 -3.04; Si 2.02 -1.17 -3.04; Si -2.02 -1.17 -3.04"}}, {"site_under_the_outermost_atoms_Å": 3.0, "the_guest_lies": "in the site", "formation_energy_eV": {"rev-vdW-DF2": 3.65, "RPBE": 4.26, "BEEF-vdW": 3.92, "r²SCAN+rVV10": 4.54, "range": "0.89 eV, 22% of their mean size", "signs": "agree"}, "energy_over_that_at_4.6_Å_eV": {"rev-vdW-DF2": -0.09, "RPBE": -0.1, "BEEF-vdW": -0.12, "r²SCAN+rVV10": -0.2, "range": "0.11 eV, 86% of their mean size", "signs": "agree"}, "in_rev-vdW-DF2": {"move_off_the_site_Å": 0.4, "height_over_the_clean_face's_outermost_atoms_Å": -2.69, "nearest_neighbours_Å": {"Ni": [2.49, 2.59, 2.6, 2.69], "Si": [2.88, 2.94, 2.95]}, "bader_charge_e": -0.03, "largest_move_of_a_film_atom_Å": 1.21, "it_and_its_neighbours_Å": "I 0.00 0.00 -2.69; Ni 0.00 -2.13 -3.97; Ni -1.93 1.39 -3.72; Ni 1.94 1.39 -3.72; Ni 0.00 0.70 -0.09; Si 0.00 -1.61 -0.30; Si -1.97 -0.93 -4.67; Si 1.98 -0.93 -4.67"}}, {"site_under_the_outermost_atoms_Å": 4.6, "the_guest_lies": "in the site", "formation_energy_eV": {"rev-vdW-DF2": 3.74, "RPBE": 4.36, "BEEF-vdW": 4.04, "r²SCAN+rVV10": 4.75, "range": "1.01 eV, 24% of their mean size", "signs": "agree"}, "in_rev-vdW-DF2": {"move_off_the_site_Å": 0.12, "height_over_the_clean_face's_outermost_atoms_Å": -4.49, "nearest_neighbours_Å": {"Ni": [2.5, 2.5, 2.5, 2.53], "Si": [2.89, 2.89, 2.89, 2.91, 2.91, 2.91]}, "bader_charge_e": 0.0, "largest_move_of_a_film_atom_Å": 0.31, "it_and_its_neighbours_Å": "I 0.00 0.00 -4.49; Ni 2.02 -1.17 -3.60; Ni 0.00 2.34 -3.60; Ni -2.03 -1.17 -3.60; Ni 0.00 0.00 -7.02; Si 2.03 -1.18 -6.18; Si 0.00 2.35 -6.18; Si -2.04 -1.17 -6.18; Si 2.02 1.17 -2.75; Si 0.00 -2.33 -2.75; Si -2.02 1.17 -2.75"}}], "doubts": ["Some of these results are doubtful; see the notes after them."], "notes_on_the_results": {"doubts": ["The state at 1.4 Å isn't the lowest that was found. A structure with the guest over 2.4 Å from the site lies 3.81 eV lower, in rev-vdW-DF2 on the structures' mesh, and such structures weren't sought for themselves.", "The state at 3.0 Å has a whole plane of the film shifted sideways by 0.4 Å, so its energy may depend on the slab's size."]}, "run_times": ["rev-vdW-DF2 single points on a crystal at several volumes in VASP, 2 runs (2 to 3 atoms): 395 to 471 s each on 16 vCPUs (AMD EPYC).", "RPBE single points on a crystal at several volumes in VASP, 2 runs (2 to 3 atoms): 23 to 51 s each on 16 vCPUs (AMD EPYC).", "BEEF-vdW single points on a crystal at several volumes in VASP, 2 runs (2 to 3 atoms): 395 to 430 s each on 16 vCPUs (AMD EPYC).", "r²SCAN+rVV10 single points on a crystal at several volumes in VASP, 2 runs (2 to 3 atoms): 172 to 367 s each on 16 vCPUs (AMD EPYC).", "a search with the learned potential PET-MAD, 5 runs (48 atoms): 31 to 96 s each on 16 vCPUs (AMD EPYC).", "rev-vdW-DF2 relaxation of a slab in VASP, with the learned potential PET-MAD choosing the steps, 9 runs (48 atoms): 276 to 600 s each on 16 vCPUs (AMD EPYC, Intel Xeon).", "rev-vdW-DF2 single point on a slab in VASP, with Bader's charges by critic2, 6 runs (48 atoms): 296 to 667 s each on 16 vCPUs (AMD EPYC, Intel Xeon).", "RPBE, BEEF-vdW and r²SCAN+rVV10 single points on a slab in VASP, 5 runs (48 atoms): 1,613 to 2,539 s each on 16 vCPUs (AMD EPYC, Intel Xeon).", "rev-vdW-DF2 test for spin in VASP, 5 runs (48 atoms): 600 to 873 s each on 16 vCPUs (AMD EPYC, Intel Xeon).", "rev-vdW-DF2 relaxation of a molecule, and its single points in four functionals, in VASP, 2 runs (2 atoms): 132 to 291 s each on 16 vCPUs (AMD EPYC, Intel Xeon)."]}